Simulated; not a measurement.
{"formula": "YbTaF7", "space_group": "P2_1/m", "property": "orbital make-up of the electronic states", "method": {"name": "r²SCAN, with Löwdin's projections of the states", "program": "our DFT code", "known_error": "In our tests on 61 crystals, our DFT code and VASP agreed within 0.05 eV on a centre and 1 point on a share nine times in ten, but another choice of orbitals often changes a share by 10 to 60% of itself, and typically moves a centre by 0.1 eV, or by 0.3 for an early metal's d and 0.7 for a metal's p."}, "notes": ["Our DFT code projects the states on free atoms' orbitals, made orthogonal by Löwdin's method, and our own script averages over energy, so counts and shares are approximate.", "A shell's centre is the mean energy of the middle 80% of its filled states, over all its element's atoms, and its marks are the means around their 10% and 90% points. Its count includes its share of the bonds, so a formally empty shell has one too.", "What a shell has below the lowest energy that is counted, as in the 2s bands of N, O and F, is left out, so its count can be short.", "Energies are from the valence-band top, and states are counted down to −12 eV. A shell may have gaps between its marks, so its centre is a mean and needn't be a level. Weight in a distant band can pull a mark far out, and the centre too.", "The shares of the highest filled and the lowest empty state are means over any states that are degenerate with them. Those within 0.3 eV can differ, since a flatter band nearby can outweigh that state.", "The rest of the states lies in shells that aren't named, such as most elements' outer s, or in no orbital, as between the atoms. Most metals' empty p shells aren't projected on, so their neighbours' counts and shares take in part of that weight.", "The d shell of Yb is wide enough to take in part of the neighbours' states, so its weight in the filled states can be too high.", "The remaining notes are on the crystal's structure and ground state.", "r²SCAN binds trivalent Yb too weakly, by about 0.6 eV for each Yb atom beyond its usual error, and divalent YbCl₂ by 0.4, in our tests against measurement.", "r²SCAN puts ytterbium's filled 4f states too high, so the real gap may be much wider than r²SCAN's.", "The ground state's two gaps alone don't show whether spin–orbit coupling has inverted the bands.", "With spin–orbit coupling a gap in r²SCAN is usually too narrow, unless the bands are inverted, so it needn't be nearer the real one than the gap without."], "structure": {"cell": {"a": 4.766, "b": 7.025, "c": 6.499, "beta": 94.09}, "sites": [["Yb", "2e", 0.0301, 0.25, 0.3174], ["Ta", "2e", 0.4746, 0.25, 0.7805], ["F", "2e", 0.1702, 0.25, 0.961], ["F", "2e", 0.6019, 0.25, 0.4953], ["F", "2e", 0.6662, 0.25, 0.0609], ["F", "4f", 0.1913, 0.074, 0.6325], ["F", "4f", 0.312, 0.5167, 0.2177]], "relaxed_in": "r²SCAN", "starting_structure": "a guess, made by putting other elements into another crystal's structure, and relaxing or resizing it with learned potentials"}, "values": {"filled_shells": {"Yb 5d": {"electrons_per_atom": 0.6, "centre_eV": -8.65, "lower_mark_eV": -10.0, "upper_mark_eV": -7.0}, "Yb 4f": {"electrons_per_atom": 13.8, "centre_eV": -0.04, "lower_mark_eV": -0.1, "upper_mark_eV": 0.0}, "Ta 5d": {"electrons_per_atom": 2.1, "centre_eV": -9.51, "lower_mark_eV": -10.1, "upper_mark_eV": -5.1}, "F 2p": {"electrons_per_atom": 5.5, "centre_eV": -7.92, "lower_mark_eV": -9.9, "upper_mark_eV": -6.4}}, "shares_within_0.3_eV_of_the_valence_band_top_percent": {"Yb 4f": 98, "Ta 5d": 1}, "shares_within_0.3_eV_of_the_conduction_band_bottom_percent": {"Ta 5d": 72, "F 2p": 18, "Yb 4f": 4, "Yb 5d": 2, "the rest": 4}, "shares_of_the_highest_filled_state_percent": {"Yb 4f": 99, "F 2p": 1}, "shares_of_the_lowest_empty_state_percent": {"Ta 5d": 74, "F 2p": 16, "Yb 4f": 4, "Yb 5d": 3, "the rest": 3}}, "ground_state": {"method": "r²SCAN", "program": "our DFT code", "energy_above_hull_meV_per_atom": 0, "magnetic_order": "none"}, "notes_on_the_results": {"notes": ["These states are calculated without spin–orbit coupling, which would split Ta 5d and Yb 4f, and could mix or swap the make-up of the band edges."]}, "run_times": {"this_property": ["Our DFT code, r²SCAN single point with density of states (18 atoms, 120 k-points, 864-point k-mesh for the density of states): 49 s on 16 vCPUs (Intel Xeon)."]}}